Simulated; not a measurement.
{"formula": "Rb2Na2TeS", "space_group": "P4mm", "property": "refractive index and optical absorption", "method": {"name": "r²SCAN+rVV10 by independent particles, moved to HSE06's gap, without excitons, local fields, phonons or spin–orbit coupling", "program": "dft", "known_error": "In our tests on 54 crystals with direct gaps over 1.2 eV, it missed the refractive index measured below the gap by 3% on average, while Abbe numbers were about a quarter too high, and absorption near the edge was often only half the measured."}, "notes": ["If p, d or f levels of Te form a band edge, spin–orbit coupling mixes them, which can shrink the spread between polarisations.", "The onsets share the error of HSE06's gap. In our tests on 150 semiconductors to which it gave 1 to 4 eV, HSE06 missed the measured gap by 0.3 eV on average, and was up to about 1 eV too narrow in ionic ones.", "The remaining notes are on the crystal's structure and ground state.", "The gap in r²SCAN+rVV10 is typically 20 to 30% too narrow, by our tests.", "With spin–orbit coupling a gap in r²SCAN+rVV10 is usually too narrow, so it needn't be nearer the real one than the gap without."], "caution": "Some of these results are doubtful; see the notes after them.", "values": {"refractive_index_at_long_wavelengths": 1.96, "electronic_permittivity": 3.83, "refractive_index_at_589_nm": 2.06, "refractive_index_at_589_nm_by_polarisation": {"across c": 2.05, "along c": 2.08}, "birefringence_at_long_wavelengths": 0.032, "birefringence_at_589_nm": 0.037, "abbe_number": 12, "onset_of_direct_absorption_at_1_per_μm_eV": 2.93, "onset_above_band_gap_eV": 0.08, "onset_of_direct_absorption_at_10_per_μm_eV": 4.01, "direct_absorption_at_589_nm_per_μm": 0, "efficiency_of_an_ideal_solar_cell_0.5_μm_thick_by_direct_absorption_percent": 5.0}, "structure": {"cell": {"a": 4.897, "c": 7.964}, "sites": [["Rb", "1a", 0, 0, 0], ["Rb", "1b", 0.5, 0.5, 0.2972], ["Na", "2c", 0.5, 0, 0.6833], ["Te", "1a", 0, 0, 0.4509], ["S", "1b", 0.5, 0.5, 0.8704]], "relaxed_in": "r²SCAN+rVV10", "starting_structure": "a calculated one from the Open Quantum Materials Database"}, "ground_state": {"method": "r²SCAN+rVV10", "program": "dft", "energy_above_hull_meV_per_atom": 26, "magnetic_order": "none"}, "notes_on_the_results": {"notes": ["Every transition is moved up by 0.36 eV, which makes the least direct gap 2.88 eV, as in HSE06. The band gap in HSE06 is 2.85 eV, and without phonons nothing is absorbed between the two.", "The transition across r²SCAN+rVV10's least direct gap, at Γ, is allowed: its Kane energy 2|p|²/m is 2.94 eV, as a mean over polarisations (4.4 across c and 0.00 along c). That is summed over the 2 transitions within about 0.03 eV of the lowest.", "Some polarisation reaches 1 per μm at 2.90 eV, and at 3.26 eV all of them do, a spread of 0.36 eV. By axis, it is first reached at 2.90 eV across c and 3.26 eV along c.", "Up to 10 eV, the mean ε₂, smoothed by 0.1 eV, has peaks of 7.4 at 5.1 eV and 6.6 at 5.9 eV.", "Sunlight (AM1.5G) offers 2.8 mA/cm² above the band gap of 2.85 eV, of which a film 500 nm thick on a mirror, with no reflection at its front, absorbs 2.2. With only the radiative loss of a perfect absorber with that gap, a film's efficiency would be 5.0%.", "Spin–orbit coupling, which is left out, narrows the least direct gap by 0.25 eV, and may move the onsets by as much. The Abbe number would be lower, with the edge so near to blue light."]}, "run_times": {"this_property": ["HSE06 single point with band energies (6 atoms, 75 k-points, bands at 3 k-points): 13 s on 16 vCPUs (Intel Xeon).", "r²SCAN+rVV10 single point with independent-particle optics (6 atoms, 96 k-points, 48-point k-mesh for the optics, 63 bands, k·p interpolation between the k-points): 42 s on 4 vCPUs (Intel Xeon).", "r²SCAN+rVV10 single point with independent-particle optics (6 atoms, 96 k-points, 1 k-point for the optics, 15 empty bands): 21 s on 4 vCPUs (Intel Xeon).", "Together these used 7.7 vCPU-minutes."]}}